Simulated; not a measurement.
{"formula": "NiPdSe3", "space_group": "P2_1/m", "property": "Bader charges", "method": {"name": "r²SCAN, with Bader's analysis of the density", "program": "our DFT code", "known_error": "In our tests on over 100 crystals, our DFT code's and VASP's mean charges of an element differed by 0.01 e in the median, and by about 0.3 e at most, in perchlorates, where our DFT code's match a calculation with all the electrons."}, "notes": ["Sites are numbered by element in the order of the structure's list, and are given only where an element's atoms differ by 0.05 e or more.", "A Bader charge is not an oxidation state: in a salt it's usually smaller, and in an alloy it also counts how the atoms share the space.", "Our own script averages the atoms' charges, and gives any maximum of the density on a bond between two like atoms of a non-metal or metalloid to those atoms.", "Electrons between the atoms, as in an electride, count as an atom's unless the density has a maximum there."], "values": {"mean_charges_e": {"Ni": 0.4, "Pd": 0.23, "Se": -0.21}, "charges_of_unlike_sites_e": {"Se1": -0.26, "Se2": -0.17, "Se3": -0.19}, "mean_basin_volumes_Å3": {"Ni": 12.2, "Pd": 18.1, "Se": 24.2}}, "structure": {"cell": {"a": 6.747, "b": 3.668, "c": 8.454, "beta": 99.68}, "sites": [["Ni", "2e", 0.0937, 0.25, 0.115], ["Pd", "2e", 0.4034, 0.25, 0.6856], ["Se", "2e", 0.352, 0.25, 0.339], ["Se", "2e", 0.7557, 0.25, 0.9883], ["Se", "2e", 0.8371, 0.25, 0.2942]], "relaxed_in": "r²SCAN", "starting_structure": "a calculated one from the Alexandria database"}, "ground_state": {"method": "r²SCAN", "program": "our DFT code", "energy_above_hull_meV_per_atom": 124, "magnetic_order": "none"}, "run_times": {"this_property": ["Our DFT code, r²SCAN single point with Bader charges (10 atoms, 440 k-points): 10 s on 16 vCPUs (AMD EPYC)."]}}